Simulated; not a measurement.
{"formula": "C14H16N6NiO4S2", "space_group": "P-1", "property": "band gap", "method": {"name": "HSE06, without phonons or spin–orbit coupling", "program": "dft", "known_error": "In our tests on 44 magnetic insulators of 3d metals, HSE06 missed the measured gap, mostly an edge of absorption, by 0.7 eV on average, and was usually too wide."}, "notes": ["The least direct gap is taken within one spin.", "Excitations within a partly filled d shell can absorb light far below this gap.", "Coordinates of k are in the reciprocal axes of the conventional cell.", "The remaining notes are on the crystal's structure and ground state.", "r²SCAN+rVV10 can choose the wrong magnetic order, or give one to a crystal that really has none."], "caution": "The crystal's structure or ground state is in some doubt; see the notes after the results.", "structure": {"cell": {"a": 7.439, "b": 7.864, "c": 8.833, "alpha": 73.93, "beta": 70.65, "gamma": 66.05}, "sites": [["Ni", "1a", 0, 0, 0], ["C", "2i", 0.0041, 0.2522, 0.3757], ["C", "2i", 0.0454, 0.1784, 0.2369], ["C", "2i", 0.1533, 0.3156, 0.4021], ["C", "2i", 0.1753, 0.7444, 0.5059], ["C", "2i", 0.2552, 0.8785, 0.676], ["C", "2i", 0.3084, 0.8082, 0.5332], ["C", "2i", 0.4268, 0.7692, 0.0693], ["O", "2i", 0.044, 0.2477, 0.8635], ["O", "2i", 0.168, 0.3039, 0.5406], ["N", "2i", 0.0803, 0.8873, 0.7882], ["N", "2i", 0.274, 0.3795, 0.269], ["N", "2i", 0.2907, 0.8838, 0.0185], ["H", "2i", 0.0678, 0.2599, 0.7453], ["H", "2i", 0.187, 0.165, 0.1444], ["H", "2i", 0.1616, 0.2655, 0.874], ["H", "2i", 0.2092, 0.6918, 0.3948], ["H", "2i", 0.248, 0.4123, 0.157], ["H", "2i", 0.354, 0.9299, 0.7033], ["H", "2i", 0.3804, 0.4219, 0.2796], ["H", "2i", 0.4526, 0.8019, 0.4463], ["S", "2i", 0.3854, 0.3941, 0.8605]], "relaxed_in": "r²SCAN+rVV10", "starting_structure": "a measured one from the Crystallography Open Database"}, "values": {"band_gap_eV": 4.0, "gap_type": "between opposite spins", "valence_top_at": "zone-boundary point k = (0, 0, 0.5)", "conduction_bottom_at": "Γ", "least_direct_gap_eV": 4.01, "least_direct_gap_at": "zone-boundary point k = (0, 0, 0.5)"}, "ground_state": {"method": "r²SCAN+rVV10", "program": "dft", "energy_above_hull_meV_per_atom": 182, "band_gap_eV": 2.77, "magnetic_order": "ferromagnetic", "kind_of_order_is_decided_in_this_method": false}, "notes_on_the_results": {"notes": ["The valence top is in the minority spin, and the conduction bottom in the other.", "The remaining notes are on the crystal's structure and ground state.", "Its volume ends 8% smaller than in the measured structure from which it began. The calculation leaves out thermal and zero-point expansion.", "The magnetic order is undecided, since the lowest states are too close to rank with confidence. The spins lie 7.4 Å or more apart and hardly couple, so they would be paramagnetic at all but the lowest temperatures."]}, "run_times": {"this_property": ["HSE06 single point with band energies (43 atoms, 18 k-points, bands at 6 k-points, spin-polarised): 64 s on 16 vCPUs (AMD EPYC)."]}}